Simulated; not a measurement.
{"formula": "CsSrFeF6", "space_group": "Imma", "property": "electric field gradients and quadrupole couplings", "method": {"name": "r²SCAN+U (U = 2.5 eV on Fe)", "program": "dft", "known_error": "In our tests on 74 crystals, none a known magnet or with a U, 83 quadrupole couplings lay typically 10% from the measured ones, but small ones can be far off, and in four salts with nearly degenerate d orbitals Fe's Mössbauer splittings were mostly 1.6 to 3 times too large."}, "notes": ["The gradients are for atoms at rest. Vzz is the tensor's principal value of largest size. A coupling is the size of eQVzz/h, for the isotope's tabulated quadrupole moment Q (Stone, IAEA, INDC(NDS)-0833, 2021). A site's number counts its element's sites in the structure's order.", "The gradients are those of the magnetic state, whose order, uneven filling of the orbitals or slight distortion can give a site a gradient or an asymmetry that the structure's symmetry forbids. Where it makes a site's atoms differ, the largest is given. An NQR line leaves out the hyperfine field of that order, which would split it.", "The remaining notes are on the crystal's structure and ground state.", "In our tests on five chlorides and bromides, the gap in r²SCAN with a U was up to 1.5 eV too narrow. We have tested no fluoride, whose gap may be several eV too narrow.", "r²SCAN+U can choose the wrong magnetic order, or give one to a crystal that really has none."], "caution": "Some of these results are doubtful; see the notes after them.", "values": {"sites": {"Cs": {"Vzz_1e21_V_per_m2": 5.24, "asymmetry": 0.47, "Vzz_axis": "along a", "isotope": "133Cs", "quadrupole_coupling_size_MHz": 0.435, "highest_NQR_line_MHz": 0.091}, "Sr": {"Vzz_1e21_V_per_m2": 9.23, "asymmetry": 0.8, "isotope": "87Sr", "quadrupole_coupling_size_MHz": 68.1, "highest_NQR_line_MHz": 10.7}, "Fe": {"Vzz_1e21_V_per_m2": 6.75, "asymmetry": 0.03}, "F1": {"Vzz_1e21_V_per_m2": 8.17, "asymmetry": 0.27}, "F2": {"Vzz_1e21_V_per_m2": 0.22, "asymmetry": 0.27}, "F3": {"Vzz_1e21_V_per_m2": 5.91, "asymmetry": 0.33}}}, "structure": {"cell": {"a": 7.631, "b": 8.113, "c": 10.364}, "sites": [["Cs", "4e", 0, 0.25, 0.5992], ["Sr", "4a", 0, 0, 0], ["Fe", "4c", 0.25, 0.25, 0.25], ["F", "4e", 0, 0.25, 0.1993], ["F", "4e", 0, 0.25, 0.8857], ["F", "16j", 0.2256, 0.0828, 0.3796]], "relaxed_in": "r²SCAN+U (U = 2.5 eV on Fe)", "starting_structure": "a calculated one from the Alexandria database"}, "ground_state": {"method": "r²SCAN+U", "program": "dft", "energy_above_hull_meV_per_atom": 29, "magnetic_order": "antiferromagnetic"}, "notes_on_the_results": {"notes": ["Where the asymmetry is near 1, Vzz's sign and axis say little."]}, "run_times": {"this_property": ["r²SCAN+U single point with electric field gradients (18 atoms, 5×5×5 k-mesh, spin-polarised): 51 s on 16 vCPUs (Intel Xeon)."]}}